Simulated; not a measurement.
{"formula": "La3VO6", "space_group": "Cmc2_1", "property": "infrared spectrum", "method": {"name": "r²SCAN+U (U = 1 eV on V), from the harmonic vibrations at Γ and the Born charges, with those charges from Berry phases, and with the electronic permittivity in HSE06", "program": "dft", "known_error": "In our tests of r²SCAN on 200 measured infrared and Raman lines of 41 crystals, half of the frequencies were within 1.6% and nine in ten within 7%, soft ones worst, but no intensity was compared with a measurement; none of those tests was on a magnet."}, "notes": ["In our tests HSE06's electronic permittivity was 5% below the measured one in MnO, and 7 to 25% below PBEsol+U's in four oxides.", "By symmetry, the optical modes are 13A2, seen in Raman spectra alone; and 16A1 + 12B1 + 16B2, seen in both Raman and infrared spectra.", "Only a few kinds of bond are examined in naming a mode's motion, so it may also stretch others.", "The lines are at their harmonic, transverse frequencies. Stability away from Γ wasn't calculated. Intensities are areas, averaged over directions and for a mole of the formula as it's written. A relative one has the largest as 100, and is null where symmetry forbids the line. Brackets give the direction of the field that is absorbed. Only the main shares of the kinetic energy are given.", "The remaining notes are on the crystal's structure and ground state.", "In our tests on oxides, the gap in r²SCAN with a U missed measured ones by 0.5 eV on average, and was about as often too wide as too narrow.", "r²SCAN+U can choose the wrong magnetic order, or give one to a crystal that really has none."], "caution": "Some of these results are doubtful; see the notes after them.", "values": {"infrared_active_lines": 44, "strongest_line_cm-1": 288, "its_intensity_km_per_mol": 878, "total_intensity_km_per_mol": 9592, "highest_polar_longitudinal_frequency_cm-1": 654, "lines": [{"frequency_cm-1": 64, "symmetry": "A2", "relative_intensity": null, "raman_active": true, "kinetic_energy": "La 87%"}, {"frequency_cm-1": 90, "symmetry": "B1 (∥ a)", "relative_intensity": 3, "raman_active": true, "kinetic_energy": "La 95%"}, {"frequency_cm-1": 101, "symmetry": "B1 (∥ a)", "relative_intensity": 1, "raman_active": true, "kinetic_energy": "La 93%"}, {"frequency_cm-1": 104, "symmetry": "B2 (∥ b)", "relative_intensity": 4, "raman_active": true, "kinetic_energy": "La 93%"}, {"frequency_cm-1": 109, "symmetry": "A2", "relative_intensity": null, "raman_active": true, "kinetic_energy": "La 92%"}, {"frequency_cm-1": 112, "symmetry": "A1 (∥ c)", "relative_intensity": 0, "raman_active": true, "kinetic_energy": "La 91%"}, {"frequency_cm-1": 118, "symmetry": "A1 (∥ c)", "relative_intensity": 0, "raman_active": true, "kinetic_energy": "La 78%, V 19%"}, {"frequency_cm-1": 122, "symmetry": "A1 (∥ c)", "relative_intensity": 0, "raman_active": true, "kinetic_energy": "La 90%"}, {"frequency_cm-1": 126, "symmetry": "A2", "relative_intensity": null, "raman_active": true, "kinetic_energy": "La 86%"}, {"frequency_cm-1": 128, "symmetry": "B2 (∥ b)", "relative_intensity": 0, "raman_active": true, "kinetic_energy": "La 96%"}, {"frequency_cm-1": 138, "symmetry": "A2", "relative_intensity": null, "raman_active": true, "kinetic_energy": "La 55%, V 23%, O 21%"}, {"frequency_cm-1": 151, "symmetry": "A2", "relative_intensity": null, "raman_active": true, "kinetic_energy": "La 53%, O 29%, V 18%"}, {"frequency_cm-1": 151, "symmetry": "A1 (∥ c)", "relative_intensity": 44, "raman_active": true, "kinetic_energy": "O 77%", "motion": "stretches La–O"}, {"frequency_cm-1": 152, "symmetry": "B1 (∥ a)", "relative_intensity": 60, "raman_active": true, "kinetic_energy": "O 36%, V 33%, La 32%", "motion": "shifts VO₄ groups"}, {"frequency_cm-1": 158, "symmetry": "B2 (∥ b)", "relative_intensity": 9, "raman_active": true, "kinetic_energy": "La 51%, V 28%, O 22%"}, {"frequency_cm-1": 166, "symmetry": "A1 (∥ c)", "relative_intensity": 3, "raman_active": true, "kinetic_energy": "O 40%, V 30%, La 30%"}, {"frequency_cm-1": 171, "symmetry": "B2 (∥ b)", "relative_intensity": 37, "raman_active": true, "kinetic_energy": "La 47%, V 27%, O 25%"}, {"frequency_cm-1": 183, "symmetry": "B2 (∥ b)", "relative_intensity": 10, "raman_active": true, "kinetic_energy": "La 76%, V 17%"}, {"frequency_cm-1": 194, "symmetry": "B1 (∥ a)", "relative_intensity": 7, "raman_active": true, "kinetic_energy": "O 86%", "motion": "turns VO₄ groups"}, {"frequency_cm-1": 199, "symmetry": "A2", "relative_intensity": null, "raman_active": true, "kinetic_energy": "O 83%", "motion": "turns VO₄ groups"}, {"frequency_cm-1": 213, "symmetry": "B1 (∥ a)", "relative_intensity": 5, "raman_active": true, "kinetic_energy": "La 71%, O 23%"}, {"frequency_cm-1": 213, "symmetry": "A1 (∥ c)", "relative_intensity": 28, "raman_active": true, "kinetic_energy": "O 58%, La 22%, V 20%"}, {"frequency_cm-1": 222, "symmetry": "B2 (∥ b)", "relative_intensity": 1, "raman_active": true, "kinetic_energy": "O 45%, La 40%, V 15%"}, {"frequency_cm-1": 225, "symmetry": "A1 (∥ c)", "relative_intensity": 0, "raman_active": true, "kinetic_energy": "La 80%"}, {"frequency_cm-1": 234, "symmetry": "A2", "relative_intensity": null, "raman_active": true, "kinetic_energy": "O 84%", "motion": "turns VO₄ groups"}, {"frequency_cm-1": 255, "symmetry": "A1 (∥ c)", "relative_intensity": 30, "raman_active": true, "kinetic_energy": "O 84%", "motion": "stretches La–O"}, {"frequency_cm-1": 256, "symmetry": "B2 (∥ b)", "relative_intensity": 75, "raman_active": true, "kinetic_energy": "O 84%", "motion": "bends VO₄ groups"}, {"frequency_cm-1": 257, "symmetry": "B1 (∥ a)", "relative_intensity": 98, "raman_active": true, "kinetic_energy": "O 81%", "motion": "stretches La–O"}, {"frequency_cm-1": 267, "symmetry": "A2", "relative_intensity": null, "raman_active": true, "kinetic_energy": "O 93%", "motion": "bends VO₄ groups"}, {"frequency_cm-1": 267, "symmetry": "B1 (∥ a)", "relative_intensity": 37, "raman_active": true, "kinetic_energy": "O 90%", "motion": "stretches La–O"}, {"frequency_cm-1": 269, "symmetry": "A1 (∥ c)", "relative_intensity": 12, "raman_active": true, "kinetic_energy": "O 96%", "motion": "stretches La–O"}, {"frequency_cm-1": 270, "symmetry": "B2 (∥ b)", "relative_intensity": 1, "raman_active": true, "kinetic_energy": "O 97%", "motion": "turns VO₄ groups"}, {"frequency_cm-1": 287, "symmetry": "B2 (∥ b)", "relative_intensity": 96, "raman_active": true, "kinetic_energy": "O 80%, V 17%", "motion": "bends VO₄ groups"}, {"frequency_cm-1": 288, "symmetry": "B1 (∥ a)", "relative_intensity": 27, "raman_active": true, "kinetic_energy": "O 95%", "motion": "stretches La–O"}, {"frequency_cm-1": 288, "symmetry": "A1 (∥ c)", "relative_intensity": 100, "raman_active": true, "kinetic_energy": "O 90%", "motion": "stretches La–O"}, {"frequency_cm-1": 290, "symmetry": "B1 (∥ a)", "relative_intensity": 0, "raman_active": true, "kinetic_energy": "O 96%", "motion": "stretches La–O"}, {"frequency_cm-1": 294, "symmetry": "A2", "relative_intensity": null, "raman_active": true, "kinetic_energy": "O 97%", "motion": "stretches La–O"}, {"frequency_cm-1": 313, "symmetry": "A2", "relative_intensity": null, "raman_active": true, "kinetic_energy": "O 93%", "motion": "stretches La–O"}, {"frequency_cm-1": 331, "symmetry": "A1 (∥ c)", "relative_intensity": 44, "raman_active": true, "kinetic_energy": "O 98%", "motion": "stretches La–O"}, {"frequency_cm-1": 333, "symmetry": "B1 (∥ a)", "relative_intensity": 21, "raman_active": true, "kinetic_energy": "O 96%", "motion": "stretches La–O"}, {"frequency_cm-1": 344, "symmetry": "A2", "relative_intensity": null, "raman_active": true, "kinetic_energy": "O 98%", "motion": "stretches La–O"}, {"frequency_cm-1": 352, "symmetry": "A1 (∥ c)", "relative_intensity": 33, "raman_active": true, "kinetic_energy": "O 74%, V 25%", "motion": "bends VO₄ groups"}, {"frequency_cm-1": 353, "symmetry": "B2 (∥ b)", "relative_intensity": 0, "raman_active": true, "kinetic_energy": "O 98%", "motion": "stretches La–O"}, {"frequency_cm-1": 380, "symmetry": "B2 (∥ b)", "relative_intensity": 10, "raman_active": true, "kinetic_energy": "O 83%", "motion": "bends VO₄ groups"}, {"frequency_cm-1": 430, "symmetry": "B1 (∥ a)", "relative_intensity": 2, "raman_active": true, "kinetic_energy": "O 82%, V 16%"}, {"frequency_cm-1": 466, "symmetry": "B2 (∥ b)", "relative_intensity": 35, "raman_active": true, "kinetic_energy": "O 97%", "motion": "stretches La–O"}, {"frequency_cm-1": 466, "symmetry": "A2", "relative_intensity": null, "raman_active": true, "kinetic_energy": "O 94%", "motion": "stretches La–O"}, {"frequency_cm-1": 478, "symmetry": "A1 (∥ c)", "relative_intensity": 20, "raman_active": true, "kinetic_energy": "O 85%", "motion": "stretches La–O"}, {"frequency_cm-1": 482, "symmetry": "B2 (∥ b)", "relative_intensity": 7, "raman_active": true, "kinetic_energy": "O 71%, V 28%", "motion": "stretches V–O antisymmetrically"}, {"frequency_cm-1": 505, "symmetry": "B2 (∥ b)", "relative_intensity": 61, "raman_active": true, "kinetic_energy": "O 79%, V 21%", "motion": "stretches V–O antisymmetrically"}, {"frequency_cm-1": 510, "symmetry": "A1 (∥ c)", "relative_intensity": 86, "raman_active": true, "kinetic_energy": "O 77%, V 23%", "motion": "stretches V–O antisymmetrically"}, {"frequency_cm-1": 520, "symmetry": "B1 (∥ a)", "relative_intensity": 78, "raman_active": true, "kinetic_energy": "O 89%", "motion": "stretches V–O antisymmetrically"}, {"frequency_cm-1": 548, "symmetry": "A1 (∥ c)", "relative_intensity": 4, "raman_active": true, "kinetic_energy": "O 76%, V 22%", "motion": "stretches V–O antisymmetrically"}, {"frequency_cm-1": 563, "symmetry": "B2 (∥ b)", "relative_intensity": 0, "raman_active": true, "kinetic_energy": "O 93%", "motion": "stretches La–O"}, {"frequency_cm-1": 564, "symmetry": "A2", "relative_intensity": null, "raman_active": true, "kinetic_energy": "O 82%, V 17%", "motion": "stretches V–O antisymmetrically"}, {"frequency_cm-1": 617, "symmetry": "A1 (∥ c)", "relative_intensity": 0, "raman_active": true, "kinetic_energy": "O 98%", "motion": "stretches V–O symmetrically"}, {"frequency_cm-1": 639, "symmetry": "B2 (∥ b)", "relative_intensity": 0, "raman_active": true, "kinetic_energy": "O 95%", "motion": "stretches V–O symmetrically"}]}, "structure": {"cell": {"a": 9.417, "b": 11.841, "c": 5.742}, "sites": [["La", "4a", 0, 0.1051, 0], ["La", "8b", 0.1945, 0.3928, 0.0368], ["V", "4a", 0, 0.3074, 0.5739], ["O", "4a", 0, 0.286, 0.2439], ["O", "4a", 0, 0.453, 0.7151], ["O", "8b", 0.1518, 0.2391, 0.7425], ["O", "8b", 0.1593, 0.012, 0.2712]], "relaxed_in": "r²SCAN+U (U = 1 eV on V)", "starting_structure": "a calculated one from the Alexandria database"}, "ground_state": {"method": "r²SCAN+U", "program": "dft", "energy_above_hull_meV_per_atom": 64, "magnetic_order": "ferromagnetic", "kind_of_order_is_decided_in_this_method": false}, "notes_on_the_results": {"notes": ["The second strongest line, at 257 cm⁻¹, is 98% as strong as the strongest, so a small error could make them change places.", "The Born charges, as means over directions and each element's atoms, are 4.16 for La, 3.27 for V and −2.63 for O. A line's dipole needn't follow from the mean Born charges, since their principal values run from −3.82 to −2.02 for O.", "The remaining notes are on the crystal's structure and ground state.", "The magnetic order is undecided, since the lowest states are too close to rank with confidence.", "The gap depends on the order: in r²SCAN+U and on the same k-points, another state, with opposed spins and no net moment, has a gap that is 0.11 eV wider."]}, "run_times": {"this_property": ["r²SCAN+U finite-difference Γ-point phonons with their ground state (20 atoms, 80 k-points, spin-polarised): 12 min on 16 vCPUs (AMD EPYC).", "r²SCAN+U single point with Berry-phase polarisation, 35 runs (20 atoms, 175 k-points, spin-polarised): 37 s to 2.5 min each on 16 vCPUs, summing to 43 min.", "HSE06 single point (20 atoms, 32 k-points, spin-polarised): 7.3 min on 16 vCPUs (AMD EPYC).", "HSE06 DFPT permittivity and Born charges with their ground state (20 atoms, 32 k-points, further k-points of its own for the field's response, spin-polarised): 5.2 min on 32 vCPUs (AMD EPYC).", "Together these used 19 vCPU-hours."]}}